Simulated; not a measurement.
{"formula": "PrCuO2", "space_group": "R-3m", "property": "phonon spectrum", "method": {"name": "harmonic phonons by finite displacements in r²SCAN", "program": "Our DFT code for the forces and phonopy 4.13 for the interpolation, with our own scripts for the force constants and sums", "known_error": "In our tests of r²SCAN, 11 of 136 crystals with a measured structure had an imaginary mode, and in 7 crystals whose lowest mode was at 20i to 73i cm⁻¹, VASP's lay within 9 cm⁻¹ of it."}, "notes": ["The force constants are from frozen waves at 8 distinct wavevectors, on a superlattice that is at least 14 Å across.", "The LO–TO splitting is from Born charges and ε∞ found by perturbation theory in our DFT code with r²SCAN.", "The optical frequencies at Γ are without the shift of the longitudinal modes.", "The zone's boundary is listed only where a wave doubles the cell.", "The dispersion's lines are in the reciprocal axes of the conventional cell, and run from Γ up to the wave that doubles the primitive cell. A point with * is interpolated, which is least sure for the lowest branches, and can make a real mode imaginary. At ζ = 0 the longitudinal modes have their shift for that direction.", "A negative frequency is an imaginary one.", "Wavevectors q are in the reciprocal axes of the conventional cell.", "Our tests of these vibrations against measurement had no crystal with a partly filled 4f shell in the core.", "The remaining notes are on the crystal's structure and ground state.", "Pr is calculated as trivalent, with its 4f electrons held in the core, so their moment and levels are left out. Its PAW file is pslibrary's, regenerated with an added f projector that was set by agreement with VASP.", "r²SCAN binds monovalent Cu in oxides too weakly against divalent Cu and the metal, by about 0.1 eV for each Cu atom in our test against measurement. So it makes Cu₂O unstable against CuO and Cu, though the real one is stable. Pr's filled 4f level can really lie above the anions' bands, and narrow the gap greatly.", "r²SCAN puts Cu's and Ag's filled d levels too high, so such a compound's gap is typically 0.8 to 1.5 eV too narrow, and can close."], "caution": "Some of these results are doubtful; see the notes after them.", "values": {"has_imaginary_modes": true, "most_imaginary_frequency_cm-1": -11, "most_imaginary_at": "q = (0, 1/2, 1)", "highest_frequency_cm-1": 720, "optical_frequencies_at_gamma_cm-1": [114, 114, 197, 294, 294, 351, 351, 620, 664], "highest_longitudinal_frequency_at_gamma_cm-1": 708, "frequencies_at_zone_boundary_cm-1": {"q = (0, 1/2, 1)": [-11, 85, 85, 117, 148, 224, 311, 320, 323, 429, 614, 640], "q = (0, 0, 3/2)": [29, 29, 108, 108, 145, 200, 254, 254, 375, 375, 652, 720], "q = (1/2, 0, 1/2)": [62, 86, 99, 104, 173, 214, 285, 289, 353, 442, 603, 651]}, "dispersion_cm-1": {"(ζ, 0, 0)": {"ζ = 0": [0, 0, 0, 114, 129, 197, 294, 351, 351, 429, 620, 664], "ζ = 3/8*": [42, 80, 88, 113, 168, 205, 298, 300, 345, 439, 617, 641], "ζ = 3/4": [77, 78, 103, 104, 145, 190, 273, 328, 363, 398, 615, 678], "ζ = 9/8*": [51, 67, 108, 110, 114, 202, 269, 325, 361, 365, 637, 701], "ζ = 3/2": [-11, 85, 85, 117, 148, 224, 311, 320, 323, 429, 614, 640]}, "(ζ, ζ, 0)": {"ζ = 0": [0, 0, 0, 114, 129, 197, 294, 351, 351, 429, 620, 664], "ζ = 1/6*": [33, 78, 92, 116, 170, 179, 313, 316, 337, 432, 632, 632], "ζ = 1/4": [37, 90, 92, 134, 175, 196, 282, 329, 332, 441, 611, 640], "ζ = 1/3*": [36, 89, 91, 149, 181, 192, 274, 328, 336, 443, 603, 643], "ζ = 1/2": [-11, 85, 85, 117, 148, 224, 311, 320, 323, 429, 614, 640]}, "(0, 0, ζ)": {"ζ = 0": [0, 0, 0, 114, 114, 245, 294, 294, 351, 351, 664, 708], "ζ = 3/8*": [12, 12, 47, 113, 113, 241, 286, 286, 356, 356, 662, 710], "ζ = 3/4*": [21, 21, 90, 111, 111, 229, 271, 271, 365, 365, 657, 715], "ζ = 9/8*": [27, 27, 109, 109, 127, 212, 259, 259, 372, 372, 653, 719], "ζ = 3/2": [29, 29, 108, 108, 145, 200, 254, 254, 375, 375, 652, 720]}}, "density_of_states": {"bin_width_cm-1": 40, "percent_of_modes": [4, 7, 20, 7, 7, 4, 2, 11, 11, 2, 6, 1, 0, 0, 0, 9, 7, 1], "percent_imaginary": "<0.1"}, "mean_frequency_cm-1": null, "zero_point_energy_meV_per_atom": null, "vibrational_entropy_J_per_K_mol_atoms": null, "isochoric_heat_capacity_J_per_K_mol_atoms": null}, "structure": {"cell": {"a": 3.796, "c": 17.014}, "sites": [["Pr", "3a", 0, 0, 0], ["Cu", "3b", 0, 0, 0.5], ["O", "6c", 0, 0, 0.3944]], "relaxed_in": "r²SCAN", "starting_structure": "a measured one from the Crystallography Open Database"}, "ground_state": {"method": "r²SCAN", "program": "our DFT code", "energy_above_hull_meV_per_atom": 35, "magnetic_order_without_4f_moments": "none"}, "notes_on_the_results": {"notes": ["There are imaginary modes at 1 of the 8 wavevectors that were calculated. The lowest calculated mode is 11i cm⁻¹ at q = (0, 1/2, 1). It has 70% of its kinetic energy on Pr and 22% on Cu. Pr moves furthest. So the crystal would probably distort at 0 K, unless zero-point motion prevents it. Heat can make such a structure stable, which harmonic phonons can't show.", "The sums over the modes don't count as values, since they need every mode to be real. With every imaginary mode taken as a real one of the same size, the sums over the zone give a mean frequency of 278 cm⁻¹, a zero-point energy of 51.8 meV per atom, and at 298 K an entropy of 27.4 and a heat capacity of 20.7 J/(K·mol of atoms). The lowest gap in the spectrum runs from 245 to 254 cm⁻¹."]}, "run_times": {"this_property": ["Our DFT code, r²SCAN single point, 34 runs: from 8 s (4 atoms, 256 k-points) to 42 s (16 atoms, 64 k-points) on 4 vCPUs (AMD EPYC), summing to 15 min.", "Our DFT code, r²SCAN DFPT permittivity and Born charges with their ground state (4 atoms, 196 k-points, 256-point k-mesh for the field's response in a reduced basis, 1,944-point k-mesh for the sum of the electric susceptibility): 2.3 min on 4 vCPUs (AMD EPYC).", "phonopy, phonon spectrum and thermal properties from given force constants (4 atoms): 1 s on 4 vCPUs (AMD EPYC).", "phonopy, phonon density of states from given force constants (4 atoms): 1 s on 4 vCPUs (AMD EPYC).", "phonopy, phonon dispersion from given force constants (4 atoms): 1 s on 4 vCPUs (AMD EPYC).", "Together these used 71 vCPU-minutes."]}}